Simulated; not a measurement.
{"formula": "C5H9N2O8Y", "space_group": "C222_1", "property": "spin–orbit splittings at the band edges", "method": {"name": "r²SCAN with spin–orbit coupling", "program": "dft", "known_error": "In our tests on 11 semiconductors with no atom heavier than tellurium, r²SCAN's split-off energies were typically 5% under the measured ones (in Carrier and Wei, arXiv:cond-mat/0403409), while its gaps are usually too narrow, and its spin splittings have had only one test against measurement (Sakano et al., arXiv:1205.3005)."}, "notes": ["The bands, and so the gap, were made self-consistent with spin–orbit coupling, with no atom moved.", "Coordinates of k are in the reciprocal axes of the conventional cell.", "The remaining notes are on the crystal's structure and ground state.", "The gap in r²SCAN+rVV10 is typically 20 to 30% too narrow, by our tests."], "structure": {"cell": {"a": 6.623, "b": 18.414, "c": 8.37}, "sites": [["N", "8c", 0.1401, 0.0604, 0.3333], ["H", "4a", 0.2567, 0, 0], ["H", "4b", 0, 0.1524, 0.25], ["H", "4b", 0, 0.8132, 0.25], ["H", "8c", 0.1586, 0.0054, 0.3275], ["H", "8c", 0.1954, 0.2101, 0.0503], ["H", "8c", 0.237, 0.0911, 0.3996], ["Y", "4b", 0, 0.3568, 0.25], ["C", "4a", 0.4234, 0, 0], ["C", "4b", 0, 0.0933, 0.25], ["C", "4b", 0, 0.873, 0.25], ["C", "8c", 0.2297, 0.2565, 0.971], ["O", "8c", 0.0141, 0.4495, 0.0699], ["O", "8c", 0.1651, 0.0951, 0.7738], ["O", "8c", 0.1748, 0.3183, 0.0161], ["O", "8c", 0.1787, 0.2559, 0.3426]], "relaxed_in": "r²SCAN+rVV10", "starting_structure": "a measured one from the Crystallography Open Database"}, "values": {"r²SCAN_gap_without_the_coupling_eV": 5.12, "r²SCAN_gap_with_the_coupling_eV": 5.11, "valence_top_at": "near k = (0.08, 0.08, 0)", "conduction_bottom_at": "zone-boundary point k = (0.5, 0.5, 0)", "valence_spin_splitting_meV": 6, "valence_spin_splitting_coefficient_α_eV_Å": "under 0.05", "conduction_spin_splitting_meV": 0, "conduction_spin_splitting_coefficient_α_eV_Å": "under 0.05"}, "ground_state": {"method": "r²SCAN+rVV10", "program": "dft", "energy_above_hull_meV_per_atom": 124, "magnetic_order": "none"}, "notes_on_the_results": {"notes": ["Without the coupling, neither edge is a threefold level that lies clear of the other bands, so no split-off energy is given.", "Spins at the valence edge: the band's two branches lie 5.8 meV apart. The edge lies 0.084 Å⁻¹ from Γ, where time reversal makes them meet, and under 1 meV higher than the band there. Near Γ they have no splitting that is linear in k, or one with a coefficient under 0.05 eV Å. The fit gives about 0.037, which is too small to be resolved here.", "Spins at the conduction edge: the band's two branches lie within 1 meV of each other. Near the zone-boundary point k = (0.5, 0.5, 0) they have no splitting that is linear in k, or one with a coefficient under 0.05 eV Å."]}, "run_times": {"this_property": ["r²SCAN single point (50 atoms, 24 k-points): 32 s on 4 vCPUs (AMD EPYC).", "r²SCAN single point (50 atoms, 72 k-points): 18 s on 16 vCPUs (AMD EPYC).", "r²SCAN single point with band energies, 2 runs (50 atoms, 24 k-points): 18 s (bands at 28 k-points) and 24 s (bands at 49 k-points) on 16 vCPUs (AMD EPYC).", "r²SCAN+SOC single point with band energies (50 atoms, 24 k-points, with a search for the band edges over many further k-points): 2.1 min on 16 vCPUs (AMD EPYC).", "Together these used 52 vCPU-minutes."]}}